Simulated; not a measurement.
{"step": "IrCp(CO)2* → Ir(cyclo[CCHCHCHCH])(CO)2* + H*", "covered_by": "CO*, 14 in the cell, or 7.7 a nm²", "abbreviations": {"Cp": "cyclopentadienyl, C5H5"}, "face": "Ir(211)", "about": "Part of a network of reactions for the thermal atomic layer deposition of Ir on itself. The slab was cut from the crystal at rev-vdW-DF2's lattice (a = 3.859 Å), and is 8.5 Å thick, with its lowest 50% of atoms held. It has (111) terraces three atoms wide, between (100) steps. In rev-vdW-DF2's tests of this slab with Cl, CO and an adatom, a finer k-mesh than the energies' moved an energy of adsorption by up to 0.008 eV (0.4%), a wider cell (where the site was the same) by 0.009 eV (0.5%), and more held layers by 0.02 eV (1.2%), where the percentages are of those energies' mean size.", "method": "Plane-wave PAW DFT in our DFT code. rev-vdW-DF2 made the structures and vibrations, from starts that learned potentials proposed, and r²SCAN+rVV10, optB88-vdW and RPBE are single points on those structures. optB88-vdW is close kin to rev-vdW-DF2, so their agreement shows little. RPBE has no dispersion, so it binds large fragments too weakly, to the slab and to each other. A star marks what is adsorbed. Energies are electronic, with no zero-point energy unless they say so. PET-MAD ran with D3 dispersion. The slab is Ir120, with its lowest 60 atoms held, in a cell of 1.82 nm² by 25 Å, with a dipole correction. Its k-mesh is 2×2 shifted for structures and 2×2 shifted for energies, which are extrapolated from a Gaussian smearing of 0.2 eV. Each energy had a search for lower electronic states. rev-vdW-DF2's also tested for a magnet, and the other methods have spin only where it found one. In a bond or a structure the slab's atoms are marked (s) and the layer's (l), and z is from the slab's highest atom under the layer alone. Atoms count as bonded within 1.22 times the sum of their covalent radii plus 0.1 Å, and hollows of different stacking aren't told apart. Wavenumbers are with the slab held still, so by the reduced mass the stretch of a bond to one of its atoms is too low, by up to about half where that atom is much the lighter. The layer is held still too, so the stretch of a heavy atom's bond to one of its light atoms can be several times too low. The layer's copies are spectators, and whatever the equation names is added to them. Every structure has that same count, which stay whole on the slab but are arranged anew, and its energy is taken against the layer alone, as its own search arranged it, which needn't be the lowest way. What is added can squeeze the spectators into the rest of a small cell, which can cost more than on a wide face at this coverage. Only a metal atom that is added, bare or in a complex, may bond to spectators, and not if one of its ligands is their like. Any other bond to one counts as another species, and so as another step. Whether such a layer would form, or last at a process's temperature, isn't tested here. Each reactant and product is at its lowest found, in a cell of its own with the whole layer. But IrCp(CO)2* was sought by landing the free molecule, so a lower form may lie behind a barrier. A path may pass through such a form, and the values still count from the given one.", "the_layer_alone_in_rev-vdW-DF2": {"copies_by_their_bonds": {"C to 1 Ir": 14}}, "search": "The learned potential PET-MAD began 18 scans and 40 guesses with the bonds half made, tried tops in 64 further arrangements of the spectators, and refined the lowest. DFT tried 3 of its lowest paths, and a lower one may exist. Moves between sites, of the spectators too, are taken to be faster than the step.", "known_errors": ["Against 15 barriers of small molecules on Ru, Rh, Ir and NiAl, derived from measurements (three are those of functionals that match molecular beams, one of them RPBE), the mean absolute error was 0.41 eV (46% of the mean size) in rev-vdW-DF2, 0.50 (55%) in r²SCAN+rVV10, 0.35 (39%) in optB88-vdW and 0.16 (18%) in RPBE. On average rev-vdW-DF2 put the 7 from the gas 0.56 eV (77%) too low, the 5 splittings on the surface 0.29 eV (31%) too low and the 3 recombinations 0.28 eV (22%) too high. In rev-vdW-DF2, 29 differences between them of over 0.2 eV (0.87 on average) were 58% off, and 86% had the right sign. So rev-vdW-DF2 missed our pass mark (0.2 eV and 25%, with differences under 50% off and 85% right in sign). RPBE met it. Trends between faces are barely tested. No measured case had a halogen, a precursor or a large ligand, or was on Mo or a silicide.", "In all 26 whole reactions that were checked against tabulated enthalpies (of metal halides, carbonyls and RuO₄), all four methods put the way from the gaseous precursor to the film too far uphill, by a mean 1.6 to 1.9 eV a molecule (47% to 57% of the mean size). Their spread doesn't show this error, and how it's shared among the steps is unknown.", "That check is of clean faces. Among spectators only two values were checked, water's binding among O on Ru and CO's barrier to burning among O on Rh (with 0.44 of a layer, against the measured 0.5), and the mean absolute error was 0.18 eV (20% of the mean size) in rev-vdW-DF2, 0.33 (37%) in r²SCAN+rVV10, 0.18 (21%) in optB88-vdW and 0.27 (30%) in RPBE. These are too few for a pass.", "A lower arrangement may exist. A fragment that is no step's reactant has seldom had such a start.", "Of 161 random states and tops on covered faces, a search twice as long from another seed found one lower by over 0.1 eV for 29 (18%), by 1.12 eV at most, and only a higher one for 25. It found one for 1 of the 2 that had none.", "In 14 random cases with no spin in the narrower cells, VASP's r²SCAN+rVV10 gave the saddles' heights over their two ends within 0.008 eV of this program's on average (1.0% of their mean size), and 0.04 eV at worst."], "outcome": "The top is a saddle that was converged on DFT's forces, with a negative curvature along its mode. DFT relaxations from its two sides gave the structures before and after it. Those could stop at 0.05 eV/Å, so either may be a shelf and no true minimum.", "top_above_the_reactants_eV": {"covered": {"rev-vdW-DF2": 0.9, "r²SCAN+rVV10": 0.92, "optB88-vdW": 0.88, "RPBE": 0.87, "range": "0.05 eV, 6% of their mean size (0.04 eV without RPBE)"}, "clean": {"rev-vdW-DF2": 0.72, "r²SCAN+rVV10": 0.69, "optB88-vdW": 0.69, "RPBE": 0.62}}, "top_above_the_free_molecule_eV": {"covered": {"rev-vdW-DF2": -2.02, "r²SCAN+rVV10": -2.68, "optB88-vdW": -1.94, "RPBE": 1.58, "range": "4.26 eV, 207% of their mean size (0.74 eV without RPBE)", "signs": "differ, but only by RPBE's"}, "clean": {"rev-vdW-DF2": -4.17, "r²SCAN+rVV10": -4.82, "optB88-vdW": -4.03, "RPBE": -2.01}}, "rise_of_the_top_from_the_clean_face_eV": {"rev-vdW-DF2": 2.15, "r²SCAN+rVV10": 2.13, "optB88-vdW": 2.09, "RPBE": 3.6, "range": "1.51 eV, 61% of their mean size (0.06 eV without RPBE)", "signs": "agree"}, "entrance": "PET-MAD pressed the molecule through the layer onto the slab and lifted it off in several ways, and DFT relaxed only the highest point of the lowest one or two, with the height of its centre held and springs that keep its bonds from stretching far, which can raise it. A point whose layer then moved by over 0.8 Å is passed over, so the easiest way in may be lower. It lay 5.9 Å from the slab, and at -0.30 eV against the free molecule in rev-vdW-DF2. So no clear barrier over the gas was seen, but the potential may hide one further in.", "rates": {"about": "By transition-state theory, at kT/h over the highest in free energy of the top and the two sides, with no tunnelling, diffusion or count of equivalent paths. Where two fragments meet, a constant is per site, and is to be multiplied by both coverages. The adsorbate's atoms vibrate harmonically on a rigid slab, with imaginary modes and those under 50 cm⁻¹ raised to that, which understates the entropy of what is loosely bound. They leave out the layer's own vibrations and the entropy of its arrangements. The products apart have no energy here, so no rise to them is counted.", "°C": [200, 300, 400], "forward": {"rev-vdW-DF2_zero_point_change_to_the_top_eV": -0.13, "rev-vdW-DF2_prefactor_over_the_top_at_300_°C_per_s": "1.2e+13", "log10_rate_constant_per_s": {"rev-vdW-DF2": [4.8, 6.3, 7.4], "r²SCAN+rVV10": [4.5, 6.1, 7.2], "optB88-vdW": [5.0, 6.5, 7.6], "RPBE": [5.2, 6.6, 7.6], "range": [0.7, 0.5, 0.4], "range_without_RPBE": [0.5, 0.4, 0.4]}}, "from_the_gas": {"about": "Of an ideal gas that is trapped at every collision, and then either leaves or takes this step, on 15 sites a nm². It assumes a free way to where the path begins, which may be a ready hole in the layer, so the real chance may be orders of magnitude lower.", "collisions_per_site_and_s_at_10_Pa": [4600.0, 4100.0, 3800.0], "log10_chance_per_collision_if_the_way_in_is_free": {"rev-vdW-DF2": [0.0, 0.0, 0.0], "r²SCAN+rVV10": [0.0, 0.0, 0.0], "optB88-vdW": [0.0, 0.0, 0.0], "RPBE": [-22.4, -19.5, -17.5], "range": [22.4, 19.5, 17.5], "range_without_RPBE": [0.0, 0.0, 0.0]}}}, "in_rev-vdW-DF2": {"apart": {"IrCp(CO)2*": "Ir to 5 Ir; C to 1 Ir (×5)"}, "along_the_path": {"before": {"eV_against_the_top_on_the_structures_mesh": -0.59, "parting_C6–H7_Å": 1.1, "bonded": "Ir to 5 Ir; C to 1 Ir (×3)"}, "top": {"eV_against_the_top_on_the_structures_mesh": 0.0, "parting_C6–H7_Å": 1.61, "bonded": "Ir to 5 Ir; C to 1 Ir (×3); H to 1 Ir"}, "after": {"eV_against_the_top_on_the_structures_mesh": -0.09, "parting_C6–H7_Å": 2.07, "bonded": "Ir to 5 Ir; C to 1 Ir (×3); H to 1 Ir"}}, "at_the_top": {"bonds_to_the_slab_Å": {"Ir1–Ir(s)": [2.71, 2.74, 2.75, 2.83, 2.83], "C4–Ir(s)": [2.18], "C6–Ir(s)": [2.01], "H7–Ir(s)": [1.65], "C12–Ir(s)": [2.0]}, "own_bonds_Å": {"Ir1–C2": 2.21, "C2–C4": 1.49, "C4–C6": 1.45, "C6–C8": 1.43, "C2–C10": 1.46, "C8–C10": 1.38, "Ir1–C12": 2.08, "C12–O13": 1.18, "Ir1–C14": 1.87, "C14–O15": 1.16}, "bader_charge_e": -0.05, "bader_charges_e": {"Ir1": 0.37, "C2": -0.08, "C4": -0.12, "C6": -0.13, "C8": -0.01, "C10": -0.02, "C12": 0.81, "O13": -1.06, "C14": 0.94, "O15": -1.09}, "work_function_eV": {"the_layer_alone": 6.36, "with_it": 6.08}, "wavenumbers_cm-1": "681i 70 85 91 99 114 126 141 161 224 248 256 303 340 382 400 449 472 491 521 575 611 645 761 786 803 831 904 962 979 1001 1057 1107 1158 1248 1296 1356 1433 1795 1964 1971 3040 3064 3113 3131", "to_the_nearest_spectators_Å": ["H7–C(l) 2.53", "H5–O(l) 2.56", "H11–O(l) 2.65"], "structure_Å": "Ir1 0.00 0.00 0.89; C2 -0.30 -1.37 2.60; H3 -0.50 -0.75 3.48; C4 -1.39 -2.20 2.02; H5 -2.36 -2.24 2.53; C6 -0.73 -3.40 1.54; H7 -1.85 -4.56 1.52; C8 0.63 -3.42 1.97; H9 1.35 -4.20 1.75; C10 0.89 -2.21 2.59; H11 1.85 -1.90 3.00; C12 -1.63 0.92 1.78; O13 -1.91 1.18 2.90; C14 1.33 0.67 2.02; O15 2.06 0.95 2.87; Ir(s) -0.34 1.41 -1.53; Ir(s) 0.22 -1.26 -1.54; Ir(s) 2.09 0.54 -0.80; Ir(s) -2.50 0.97 -0.01; Ir(s) -1.89 -1.71 -0.05; Ir(s) -1.44 -4.40 -0.06; C(l) -0.57 -6.72 1.79; O(l) -4.53 -3.59 2.28; O(l) 4.07 -3.35 2.86"}}, "notes": ["In RPBE the reactant lies above the free molecule at this structure, so barriers and rates from that state mean little there."], "doubts": ["Some of these results are doubtful; see the notes after them."], "notes_on_the_results": {"doubts": ["IrCp(CO)2* has a ring that lies on the surface, and holds its Ir by only one carbon, so it's well on the way to splitting.", "In rev-vdW-DF2 1 of 5 starts of IrCp(CO)2* didn't stay as they were. The lowest of those became IrCp(CO)* + CO*, 0.28 eV below the given state, which may be short-lived.", "IrCp(CO)2* on the clean face has a ring that lies on the slab, and holds its Ir by only one carbon, so it's well on the way to splitting.", "IrCp(CO)2* on the clean face has a pose 0.35 eV lower in rev-vdW-DF2 that counts as broken, though its Ir–C distance is only 2.79 Å, so its energy depends on where a bond is taken to end.", "In rev-vdW-DF2 3 of 5 starts of IrCp(CO)2* on the clean face didn't stay as they were. The lowest of those became Ir(CO)2* + (Cp)*, 0.52 eV below the given state, which may be short-lived.", "On PET-MAD 21 of 112 starts of IrCp(CO)2* on the clean face broke up, so it may split as it lands. Its state is only the lowest that stayed whole."]}, "run_times": ["a search for a fragment's layers with the learned potential PET-MAD (196 atoms): 5,091 s on 16 vCPUs (AMD EPYC).", "anneals by molecular dynamics, and relaxations with a learned potential, and not DFT (148 atoms): 40 s on one shared H100.", "relaxations with a learned potential, and not DFT (148 atoms): 1 s on one shared H100.", "rev-vdW-DF2 relaxation of a slab in our DFT code, 4 runs (148 atoms): 504 to 1,521 s each on 16 vCPUs (AMD EPYC, Intel Xeon).", "rev-vdW-DF2 single point on a slab in our DFT code, with a search for lower electronic states, 3 runs (148 to 163 atoms): 111 to 1,948 s each on 16 vCPUs (AMD EPYC, Intel Xeon).", "a search for a fragment's poses with the learned potential PET-MAD (135 atoms): 1,987 s on 16 vCPUs (AMD EPYC).", "a search for a step's saddles with the learned potential PET-MAD, 2 runs (135 to 163 atoms): 1,490 to 3,248 s each on 16 vCPUs (AMD EPYC, Intel Xeon).", "a search for a fragment's poses among spectators with the learned potential PET-MAD (163 atoms): 1,885 s on 16 vCPUs (Intel Xeon).", "rev-vdW-DF2 search for a saddle and its ends in our DFT code, with the learned potential PET-MAD choosing the steps (163 atoms): 4,568 s on 16 vCPUs (Intel Xeon).", "r²SCAN+rVV10 single point on a slab in our DFT code, with a search for lower electronic states, 2 runs (148 to 163 atoms): 434 to 737 s each on 16 vCPUs (Intel Xeon).", "optB88-vdW single point on a slab in our DFT code, with a search for lower electronic states, 2 runs (148 to 163 atoms): 99 to 236 s each on 16 vCPUs (AMD EPYC, Intel Xeon).", "RPBE single point on a slab in our DFT code, with a search for lower electronic states, 2 runs (148 to 163 atoms): 148 to 198 s each on 16 vCPUs (Intel Xeon).", "rev-vdW-DF2 force constants of an adsorbate by finite differences in our DFT code, 3 runs (163 atoms): 1,246 to 1,981 s each on 16 vCPUs (AMD EPYC, Intel Xeon)."]}